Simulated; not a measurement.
{"formula": "Ca2TaMoO6", "space_group": "P2_1/c", "property": "lattice thermal conductivity", "of": {"temperature_K": 600}, "method": {"name": "the phonons' Boltzmann equation with three-phonon, four-phonon and isotope scattering but none by spins, and wave-like tunnelling between branches, on forces from r²SCAN+U", "program": "The DFT code, phono3py 4.13 and FourPhonon 1.3, with our own scripts for the force constants", "known_error": "In our test of r²SCAN near 300 K on 7 crystals with such strongly damped phonons, it was typically a factor of 1.4 from the measured value, and mostly too low. None of those was a metal or a magnet, or held hydrogen."}, "notes": ["The crystal is taken as perfectly ordered, and any mixing of its elements on one kind of site, as in a solid solution, would usually lower the conductivity, and greatly if their masses differ widely.", "The conductivity is a mean over directions, for the perfect lattice as it is at 0 K, whether or not that survives to this temperature.", "The force constants were fitted to the forces in 70 randomly displaced supercells, with Born charges found by perturbation theory with PBEsol+U, on the crystal as relaxed in that, with a U of 4.38 eV on Mo.", "The forces are those of the antiferromagnetic state that was calculated, at 0 K. Heat that the spins carry is left out, and so is their scattering of phonons. That scattering would lower the lattice's part, above all where the spins are disordered. In our test at 300 K, MnF₂, MnO and MnTe, and NiO and Fe₂O₃ with a U, came out at 0.7 to 1.4 times their measured conductivities, but Cr₂O₃ at 3.4 times.", "The strongest bonds set the cubic forces' share, which says little of a loosely held atom.", "The carriers' medians are weighted by the heat that each mode carries, and that of the free path needn't be the product of the other two. These medians follow whichever modes still carry the heat, so more scattering can raise them.", "Branches are counted from the lowest at each wavevector.", "The phonons' mesh has 315 wavevectors, and a listed mode's share of the heat is that of all its equivalent wavevectors together. The modes nearest Γ also stand for the longer waves that the mesh misses, so their shares, and those of the lowest frequencies, depend on the mesh.", "Tunnelling between branches is in the conductivity, and is left out of the shares of the heat and of the medians.", "The heat capacity and the diffusivity too are the vibrations' alone.", "Wavevectors q are in the reciprocal axes of the conventional cell.", "The values leave out spin–orbit coupling.", "The remaining notes are on the crystal's structure and ground state.", "The gap in r²SCAN+U may be too narrow, but a U on Mo or W can also open a gap in a crystal that is really a metal.", "r²SCAN+U can choose the wrong magnetic order, or give one to a crystal that really has none."], "caution": "Some of these results are doubtful; see the notes after them.", "values": {"conductivity_W_per_m_K": 3.4, "conductivity_by_axis_W_per_m_K": {"a": 3.4, "b": 3.2, "c": 3.4}, "principal_conductivities_W_per_m_K": [3.2, 3.4, 3.6], "isotopically_pure_conductivity_W_per_m_K": 3.4, "conductivity_in_100_nm_grains_W_per_m_K": 2.8, "conductivity_by_axis_within_one_100_nm_grain_W_per_m_K": {"a": 2.8, "b": 2.7, "c": 2.8}, "frequency_below_which_heat_is_carried_in_100_nm_grains_cm-1": {"50%": 80, "90%": 312}, "percent_of_heat_by_the_lowest_three_branches_in_100_nm_grains": 65, "lattice_thermal_diffusivity_mm2_per_s": 1.1, "isochoric_heat_capacity_MJ_per_m3_K": 3.16, "heat_carriers": {"median_free_path_nm": 19, "median_speed_km_per_s": 3.3, "median_lifetime_ps": 4.7, "percent_of_heat_capacity_that_carries_half_the_heat": 0.51}, "frequency_below_which_heat_is_carried_cm-1": {"50%": 69, "90%": 267}, "percent_of_heat_by_frequency_cm-1": {"0 to 50": 26, "50 to 100": 47, "100 to 150": 8, "150 to 200": 4, "200 to 250": 3, "250 to 300": 2, "300 to 350": 2, "350 to 400": 1, "400 to 450": 1, "over 450": 4}, "percent_of_heat_by_branch": {"1": 26, "2": 24, "3": 22, "4": 3, "5": 3, "6": 1, "7 to 60": 20}, "modes_that_carry_the_most_heat": [{"branch": 3, "at": "q = (1/9, 0, 0)", "equivalent_wavevectors": 2, "frequency_cm-1": 54, "speed_km_per_s": 6.3, "lifetime_ps": 11, "percent_of_heat": 3.2}, {"branch": 3, "at": "q = (0, 1/7, 0)", "equivalent_wavevectors": 2, "frequency_cm-1": 59, "speed_km_per_s": 6.8, "lifetime_ps": 7.9, "percent_of_heat": 2.9}, {"branch": 3, "at": "q = (0, 0, 1/5)", "equivalent_wavevectors": 2, "frequency_cm-1": 61, "speed_km_per_s": 6.9, "lifetime_ps": 8.4, "percent_of_heat": 2.9}, {"branch": 3, "at": "q = (1/9, 0, −1/5)", "equivalent_wavevectors": 2, "frequency_cm-1": 50, "speed_km_per_s": 6.3, "lifetime_ps": 11, "percent_of_heat": 2.9}, {"branch": 1, "at": "q = (1/9, 0, −1/5)", "equivalent_wavevectors": 2, "frequency_cm-1": 28, "speed_km_per_s": 4.0, "lifetime_ps": 26, "percent_of_heat": 2.7}, {"branch": 2, "at": "q = (1/9, 0, 0)", "equivalent_wavevectors": 2, "frequency_cm-1": 34, "speed_km_per_s": 4.0, "lifetime_ps": 24, "percent_of_heat": 2.7}, {"branch": 3, "at": "q = (1/9, 1/7, 0)", "equivalent_wavevectors": 4, "frequency_cm-1": 80, "speed_km_per_s": 6.3, "lifetime_ps": 5.0, "percent_of_heat": 2.5}, {"branch": 3, "at": "q = (0, 1/7, 1/5)", "equivalent_wavevectors": 4, "frequency_cm-1": 80, "speed_km_per_s": 6.1, "lifetime_ps": 4.7, "percent_of_heat": 2.2}], "heat_capacity_weighted_anharmonic_linewidth_percent_of_frequency": 4.5, "cubic_forces_at_classical_thermal_displacements_percent_of_harmonic": 21, "four_phonon_percent_of_heat_carrying_phonons_scattering": 14, "tunnelling_percent_of_conductivity": 22}, "structure": {"cell": {"a": 5.488, "b": 5.68, "c": 9.567, "beta": 124.73}, "sites": [["Ca", "4e", 0.2342, 0.0529, 0.7476], ["Mo", "2a", 0, 0, 0], ["Ta", "2d", 0.5, 0, 0.5], ["O", "4e", 0.1592, 0.1931, 0.4517], ["O", "4e", 0.2532, 0.7122, 0.4434], ["O", "4e", 0.3595, 0.0376, 0.2585]], "relaxed_in": "r²SCAN+U (U = 2.7 eV on Mo)", "starting_structure": "a guess, made by putting other elements into a known structure and scaling its cell"}, "ground_state": {"method": "r²SCAN+U", "program": "dft", "energy_above_hull_meV_per_atom": 0, "magnetic_order": "antiferromagnetic"}, "notes_on_the_results": {"notes": ["The direction of the lowest principal value lies along b.", "The conductivity would be 15% higher without four-phonon scattering, and unchanged in the relaxation-time approximation.", "Our own correction for the longest sound waves, which phono3py's mesh samples poorly, gives 14% of the conductivity.", "The grains' walls are taken to scatter every phonon. The conductivity in grains includes 0.74 W/(m K) of tunnelling, which was calculated again with the walls' scattering added to the modes' widths. The values by axis within one grain include tunnelling.", "Tunnelling isn't calculated again for the mean values without four-phonon scattering and with one isotope of each element, but is held at 0.74 W/(m K).", "By the fitted force constants, the lowest optical mode at Γ is 94 cm⁻¹, moving the atoms mostly along a, with 59% of its kinetic energy on Ta, 18% on O, 13% on Ca and 11% on Mo; and the lowest mode of the waves that double the cell, at q = (0, 0, 1/2), is 65 cm⁻¹, moving the atoms mostly along a, with 45% of its kinetic energy on Ta, 21% on O, 19% on Mo and 15% on Ca. A mode can be low because its atoms are heavy, so these shares needn't show which atom is held most loosely.", "At 600 K its phonons are strongly damped. Heat then also shifts their frequencies, which is left out, and can change the value by a third or more.", "A separate calculation of its harmonic spectrum, by frozen waves, found no imaginary mode at its own wavevectors.", "The remaining notes are on the crystal's structure and ground state.", "In rougher runs, whose k-points may differ, another magnetic order lies only 0.2 meV per Mo below the one that is given, and has a gap in r²SCAN+U that is about 0.3 eV wider."]}, "run_times": {"this_property": ["Drawing of randomly displaced supercells: 2 s on 4 vCPUs (AMD EPYC).", "r²SCAN+U single point, 74 runs (spin-polarised): from 14 s (60 atoms, 2×2×2 k-mesh) to 86 s (100 atoms, 6 k-points) on 16 vCPUs, summing to 46 min.", "PBEsol+U single point (20 atoms, 36 k-points, spin-polarised): 27 s on 4 vCPUs (Intel Xeon).", "PBEsol+U single point (20 atoms, 160 k-points, spin-polarised): 34 s on 16 vCPUs (Intel Xeon).", "PBEsol+U relaxation (20 atoms, 36 k-points, spin-polarised, 6 steps): 17 s on 16 vCPUs (Intel Xeon).", "PBEsol+U single point with band energies, 3 runs (20 atoms, 160 k-points, spin-polarised): from 26 s (bands at 17 k-points) to 55 s (bands at 146 k-points) on 16 vCPUs (Intel Xeon), summing to 2.2 min.", "PBEsol+U DFPT permittivity and Born charges with their ground state (20 atoms, 72 k-points, further k-points of its own for the field's response, spin-polarised): 91 s on 16 vCPUs (AMD EPYC).", "phono3py and FourPhonon, phonon Boltzmann transport with three-phonon scattering and randomly sampled four-phonon processes, after a fit of force constants to given forces (20 atoms, 315 three-phonon q-points): 4.8 min on 16 vCPUs (AMD EPYC).", "Together these used 15 vCPU-hours."]}}